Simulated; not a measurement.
{"film": "amorphous ZnSnO₃", "guest": "Ir", "charge": "+1", "method": "Plane-wave PAW DFT in our DFT code, at Γ, in fixed periodic cells with one added atom of the guest. Many starts were proposed by a learned potential, and r²SCAN found every structure here, with a cutoff of 330 eV, coarse grids and a held total spin. Energies are single points at those structures, with a free spin and the program's search for lower electronic states, in r²SCAN, r²SCAN+rVV10 and PBEsol at 570 eV, and in HSE06 and DD-PBE0 at 510 eV. (The cutoffs are smooth, and the program's warnings quote their upper ends, 10% higher.) Another method may prefer another site, spin or path than r²SCAN's. DD-PBE0 is PBE0 with 1/ε∞ of exact exchange, here 0.24. A full shell with a wide gap was tested for a magnetic state only in r²SCAN. There is no spin–orbit coupling, and no thermal or zero-point term. A cell's highest filled and lowest empty Kohn–Sham levels are given where they lie at the guest, shifted for its images, which can put them outside the gap.", "cells": "The film is modelled by 6 periodic cells, with no surface, which were chosen from 8 for a low energy and a wide gap. First the learned potential PET-MAD-S 1.6 quenched them from the melt at a median rate of about 60 K/ps, with springs to keep hot anions from pairing. r²SCAN, in an earlier build of our DFT code, then aged each by keeping whichever of over 100 local disturbances lowered it, and r²SCAN+rVV10 relaxed it to zero stress. This record uses 2 of them.", "check_against_measurements": "This film and charge haven't been checked. In the method's main check, which it missed, singly charged ions' barriers in SiO₂ and As₂Se₃ were about a quarter too low. Six looser comparisons were from 56% too low to 31% too high, and four disputed or doubtful measurements were missed by factors of 2 to 9.", "known_errors": "Cells' barriers scatter by a median 21% of their mean. A missed chain leaves a barrier too high, and a missed site too low. Searched twice as hard from another seed, 11 barriers under 2.8 eV moved by a mean of 7% (37% at worst). Higher ones are usually too high: 11 moved by a mean of 12% (39% at worst), mostly downwards. The RPA, at r²SCAN's structures, differed from 113 full shells' barriers by a mean of 4%, and VASP's r²SCAN from 14 barriers by 1%. In cells four times as large, 9 barriers at charge +1 moved by a mean of 1.4%, and 3 other saddles weren't found again. Real films have rarer and deeper traps, and other defects, than a few small cells do.", "film_alone": {"atoms_in_a_cell": {"O": 63, "Sn": 21, "Zn": 21}, "density_g_per_cm3": 6.42, "r²SCAN_permittivity_at_Γ_as_a_median_of_three_cells": {"static": 15.03, "optical": 4.12}, "gap_at_Γ_eV": {"r²SCAN": 1.27, "r²SCAN+rVV10": 1.23, "PBEsol": 0.72, "HSE06": 2.41, "DD-PBE0": 3.04}}, "definitions": "A cell's barrier is the highest top on the lowest chain of hops found that takes the guest from its lowest site to a site at least 10 Å away, and counts from the lowest site. The search, in r²SCAN, pulled the guest from the low sites in many directions, ran elastic bands between some of them, converged the saddles that mattered, and relaxed to both sides of each. The other methods were run only at the first site and r²SCAN's one or two highest tops, so they can miss their own highest. It's that atom's own barrier, with no field and no other defect. The charge is the whole cell's, and the barrier has no correction for its images. The film's strain energy is that of its atoms as they stand, with the guest taken away, over the untouched film. Its lasting change compares the last site with the first, each emptied and relaxed. Two of the film's atoms count as bonded up to 0.33 Å over their covalent radii's sum, unless both are Si, Ge, B or P and they share two or more N, O or C neighbours. A bond is listed as broken or made only if their distance also changes by over 0.5 Å, and a metal's contacts with metals, Si or Ge aren't listed.", "methods_spread_percent_of_r²SCAN's": 3, "methods_agree_on_the_cells'_order": true, "rates": {"about": "log₁₀ of the rate a second of such a move, from each method's mean barrier, with an assumed prefactor of 10¹³ a second, no field, and the film and the charge unchanged. An error of 0.2 eV is 1.5 powers of ten at 400 °C.", "100 °C": {"r²SCAN": -35.6, "r²SCAN+rVV10": -36.0, "PBEsol": -35.5, "HSE06": -34.7, "DD-PBE0": -34.7, "r²SCAN's_slowest_and_fastest_cells": [-44.4, -26.8]}, "400 °C": {"r²SCAN": -14.0, "r²SCAN+rVV10": -14.2, "PBEsol": -13.9, "HSE06": -13.4, "DD-PBE0": -13.4, "r²SCAN's_slowest_and_fastest_cells": [-18.8, -9.1]}}, "by_cell": {"cell 1": {"search": "6 paths that a learned potential proposed, 306 pulls and 22 bands met 234 sites and 45 converged saddles, in 15,788 force calls, of which the last 5,188 gained little or nothing.", "r²SCAN": {"lowest_site": {"film's_bonds_changed": "none", "neighbours_Å": "O 2.02, O 2.04, O 2.04, O 2.04, O 2.10, O 2.11", "guest's_Bader_charge_e": 1.37, "cell's_moment_μB": 0, "film's_strain_energy_eV": 4.26, "atoms_within_3.6_Å_of_the_guest_xyz": "O -1.49 -0.72 -1.15; O -0.15 -1.84 0.87; O -1.55 0.34 1.29; O 1.23 -0.93 -1.35; O 1.73 0.84 0.84; O -0.42 1.83 -0.97; Sn -2.34 -1.70 0.45; Sn -1.68 2.32 0.69; Sn 2.95 0.02 -0.74; Sn -0.19 -1.49 -2.75; Sn 1.33 -2.89 0.01; O 2.71 -1.53 0.78; Sn -2.30 1.01 -2.14; O 0.60 -0.43 3.38; O -0.76 0.40 -3.38"}, "highest_top": {"distance_from_the_lowest_site_Å": 8.6, "film's_bonds_changed_since_then": {"broken": {"Sn–O": 4, "Zn–O": 9}, "made": {"Zn–O": 6, "Sn–O": 2}}, "neighbours_Å": "O 2.00, O 2.05, O 2.05, O 2.08, O 2.08, O 2.55, Zn 2.64", "guest's_Bader_charge_e": 1.27, "cell's_moment_μB": 0, "lowest_empty_level": {"over_the_film's_valence_edge_eV": 1.86, "share_on_the_guest": 0.49}, "film's_strain_energy_eV": 6.77, "atoms_within_3.6_Å_of_the_guest_xyz": "O -1.02 0.73 1.55; O -1.56 0.49 -1.24; O -0.26 -1.82 -0.90; O 1.19 -0.16 -1.70; O 1.48 -1.03 1.04; O 1.62 1.92 0.43; Zn 0.02 2.61 -0.42; Sn -0.65 -0.60 -2.72; Sn 1.99 -1.93 -0.83; Zn -1.78 -2.68 -0.14; Sn 1.90 1.26 2.28; Zn -1.83 -0.58 2.84; O -2.11 -2.13 1.70; O 0.76 0.01 3.39; Zn -3.39 0.02 -0.81"}, "hops": [{"top_eV": 1.93, "neighbours_at_the_top_Å": "O 2.00, O 2.00, O 2.00, O 2.02, O 2.54", "next_site_eV": 0.54, "neighbours_there_Å": "O 2.01, O 2.06, O 2.06, O 2.10, O 2.11, O 2.11", "guest_moves_Å": 1.4, "film's_largest_move_Å": 0.8}, {"top_eV": 2.53, "neighbours_at_the_top_Å": "O 1.91, O 1.94, O 1.95, O 1.98, Zn 2.51", "next_site_eV": 1.19, "neighbours_there_Å": "O 1.97, O 1.98, O 2.07, O 2.09, O 2.19, O 2.28, Zn 2.63", "guest_moves_Å": 2.3, "film's_largest_move_Å": 1.9, "lesser_sites_passed": 1}, {"top_eV": 2.77, "neighbours_at_the_top_Å": "O 1.91, O 1.94, O 2.01, O 2.09, O 2.44", "next_site_eV": 1.19, "neighbours_there_Å": "O 2.04, O 2.04, O 2.05, O 2.07, O 2.08, O 2.16, Zn 2.52, Zn 2.60", "guest_moves_Å": 2.7, "film's_largest_move_Å": 2.1, "lesser_sites_passed": 5}, {"top_eV": 2.87, "neighbours_at_the_top_Å": "O 1.97, O 2.02, O 2.04, O 2.07, Zn 2.40, O 2.45, Zn 2.47", "next_site_eV": 0.73, "neighbours_there_Å": "O 2.02, O 2.04, O 2.06, O 2.06, O 2.13, O 2.20", "guest_moves_Å": 3.5, "film's_largest_move_Å": 2.1, "lesser_sites_passed": 3}, {"top_eV": 2.95, "neighbours_at_the_top_Å": "O 2.00, O 2.05, O 2.05, O 2.08, O 2.08, O 2.55, Zn 2.64", "next_site_eV": 1.22, "neighbours_there_Å": "O 2.02, O 2.04, O 2.07, O 2.10, O 2.11, O 2.13", "guest_moves_Å": 1.7, "film's_largest_move_Å": 1.6, "lesser_sites_passed": 4}, {"top_eV": 2.84, "neighbours_at_the_top_Å": "O 1.91, O 2.02, O 2.03, O 2.17, O 2.45, Zn 2.60", "next_site_eV": 1.89, "neighbours_there_Å": "O 2.02, O 2.02, O 2.09, O 2.09, O 2.11, O 2.25, Zn 2.54", "guest_moves_Å": 1.3, "film's_largest_move_Å": 0.8}], "film's_bonds_changed_at_the_end": {"broken": {"Sn–O": 1, "Zn–O": 5}, "made": {"Zn–O": 4}}, "lasting_change_in_the_film_eV": 0.0}}, "cell 2": {"search": "7 paths that a learned potential proposed, 320 pulls and 13 bands met 279 sites and 33 converged saddles, in 18,824 force calls, of which the last 5,837 gained little or nothing.", "r²SCAN": {"first_site": {"film's_bonds_changed": {"broken": {"Zn–O": 9, "Sn–O": 3}, "made": {"Sn–O": 2, "Zn–O": 13}}, "neighbours_Å": "O 1.80, O 2.01, O 2.05, O 2.06", "guest's_Bader_charge_e": 1.27, "cell's_moment_μB": 2.0, "guest's_Hirshfeld_moment_μB": 1.29, "lowest_empty_level": {"over_the_film's_valence_edge_eV": 2.22, "share_on_the_guest": 0.57}, "film's_strain_energy_eV": 5.0, "atoms_within_3.6_Å_of_the_guest_xyz": "O 0.14 0.93 -1.54; O 0.23 -0.55 1.92; O -1.98 0.49 0.07; O 1.83 -0.82 -0.45; Zn -1.10 0.86 2.64; Zn 1.71 2.40 -0.53; O -1.69 -1.77 -2.01; Zn 2.03 -0.09 2.44; O -1.40 -2.68 1.00; O 0.94 2.93 1.10; Zn 0.30 -2.53 2.05; Zn -1.02 2.29 -2.23; Sn -3.07 -0.32 -1.52; Sn 2.70 -0.26 -2.28"}, "highest_top": {"distance_from_the_lowest_site_Å": 2.9, "film's_bonds_changed_since_then": {"broken": {"Sn–O": 4, "Zn–O": 9}, "made": {"Zn–O": 8, "Sn–O": 5}}, "neighbours_Å": "O 1.93, O 2.06, O 2.11, O 2.33, Sn 2.52, O 2.61, Sn 2.85", "guest's_Bader_charge_e": 0.83, "cell's_moment_μB": 0.0, "guest's_Hirshfeld_moment_μB": 0.54, "film's_strain_energy_eV": 5.13, "atoms_within_3.6_Å_of_the_guest_xyz": "O -0.10 -1.57 1.11; O -2.03 -0.07 0.35; O 2.05 -0.40 -0.31; O 1.33 0.86 1.71; Sn -1.00 0.94 -2.11; O 0.58 2.10 -1.45; Sn 2.03 -1.06 1.66; Sn 2.06 1.98 0.01; O 0.68 -0.32 -2.93; Zn -0.34 1.94 2.32; Sn -2.20 -1.76 1.52; O 0.42 3.09 1.03; O -0.53 -2.93 -1.76; O -2.34 2.42 -1.04; O -2.36 -0.36 -2.64"}, "hops": [{"top_eV": 2.37, "top_is": "the highest point of a pull or a band, as no saddle converged", "neighbours_at_the_top_Å": "O 1.98, O 2.02, O 2.04, O 2.08, O 2.52, Zn 2.80", "next_site_eV": 0.58, "neighbours_there_Å": "O 1.93, O 1.99, O 2.01, O 2.03, Sn 2.58", "guest_moves_Å": 1.7, "film's_largest_move_Å": 2.7, "lesser_sites_passed": 3}, {"neighbours_at_the_top_Å": "O 1.93, O 2.06, O 2.11, O 2.33, Sn 2.52, O 2.61, Sn 2.85", "next_site_eV": 0.99, "neighbours_there_Å": "O 1.95, O 1.99, O 2.00, O 2.11, Sn 2.78", "guest_moves_Å": 3.1, "film's_largest_move_Å": 1.2}, {"top_eV": 2.42, "neighbours_at_the_top_Å": "O 1.93, O 1.97, O 2.00, Sn 2.67, Zn 2.87", "next_site_eV": 0.58, "neighbours_there_Å": "O 1.97, O 1.98, O 2.11, O 2.22, O 2.34, Sn 2.64", "guest_moves_Å": 2.5, "film's_largest_move_Å": 2.0, "lesser_sites_passed": 3}, {"top_eV": 2.97, "neighbours_at_the_top_Å": "O 1.88, O 1.95, O 2.09, O 2.34, O 2.55, O 2.56", "next_site_eV": 1.45, "neighbours_there_Å": "O 1.94, O 1.95, O 1.98, O 2.16, O 2.22, Zn 2.49", "guest_moves_Å": 3.1, "film's_largest_move_Å": 1.4, "lesser_sites_passed": 4}, {"top_eV": 2.22, "neighbours_at_the_top_Å": "O 1.93, O 1.99, O 2.00, O 2.16, Zn 2.42", "next_site_eV": 1.02, "neighbours_there_Å": "O 1.97, O 1.99, O 2.00, O 2.15, Zn 2.58, Zn 3.17", "guest_moves_Å": 0.2, "film's_largest_move_Å": 2.1, "lesser_sites_passed": 1}, {"top_eV": 1.8, "neighbours_at_the_top_Å": "O 1.95, O 2.03, O 2.08, O 2.20, O 2.38", "next_site_eV": 1.36, "neighbours_there_Å": "O 1.98, O 2.03, O 2.04, O 2.06, O 2.54, O 2.61", "guest_moves_Å": 1.5, "film's_largest_move_Å": 0.6}], "film's_bonds_changed_at_the_end": {"broken": {"Zn–O": 14, "Sn–O": 1}, "made": {"Zn–O": 11, "Sn–O": 5}}, "lasting_change_in_the_film_eV": -1.35}}}, "doubts": ["Some of these results are doubtful; see the notes after them."], "notes_on_the_results": {"doubts": ["At the lowest site in cell 1, in r²SCAN, r²SCAN+rVV10, PBEsol, HSE06 and DD-PBE0, an electron lies in the film, away from the guest.", "At the lowest site in cell 1, the program questions the state or energy in HSE06 and DD-PBE0 (gap_may_close).", "At the highest top in cell 1, in r²SCAN, r²SCAN+rVV10, HSE06 and DD-PBE0, an electron lies in the film, away from the guest.", "At the highest top in cell 1, the program questions the state or energy in HSE06 and DD-PBE0 (gap_may_close).", "At the lowest site in cell 2, in r²SCAN, r²SCAN+rVV10, PBEsol, HSE06 and DD-PBE0, an electron lies in the film, away from the guest.", "At the lowest site in cell 2, the program questions the state or energy in HSE06 and DD-PBE0 (gap_may_close).", "At the highest top in cell 2, in r²SCAN, r²SCAN+rVV10, PBEsol, HSE06 and DD-PBE0, an electron lies in the film, away from the guest.", "At the highest top in cell 2, the state in r²SCAN, r²SCAN+rVV10, PBEsol, HSE06 and DD-PBE0 has a moment of about 0 μB, but the structure was found with 2.", "At the highest top in cell 2, the program questions the state or energy in HSE06 and DD-PBE0 (gap_may_close)."]}, "run_times": ["further relaxations at one charge, in r²SCAN at the searches' cutoff, in our DFT code, 2 runs (106 atoms): 126 to 201 s each on one H100.", "a stretch of the search for hops, in r²SCAN at the searches' cutoff, in our DFT code, 4 runs (106 atoms): 501 to 2,987 s each on one H100.", "searches for saddles and their ends with a learned potential, and not DFT, 4 runs (106 atoms): 735 to 856 s each on one shared H100.", "saddles from proposed paths, in r²SCAN at the searches' cutoff, in our DFT code, 2 runs (106 atoms): 273 to 490 s each on one H100.", "bands that could complete a lower chain, in r²SCAN at the searches' cutoff, in our DFT code, 2 runs (106 atoms): 45 to 143 s each on one H100.", "single points in r²SCAN, with the search for lower states, in our DFT code, 7 runs (105 to 106 atoms): 126 to 2,702 s each on 8 vCPUs (AMD EPYC 9755, Intel Xeon Platinum 8488C).", "single points in r²SCAN, then r²SCAN+rVV10, then PBEsol, with the search for lower states, in our DFT code, 5 runs (106 atoms): 232 to 476 s each on 8 vCPUs (AMD EPYC 9755, Intel Xeon 6975P-C).", "single points in HSE06, then DD-PBE0, with the search for lower states, in our DFT code, 5 runs (106 atoms): 31 to 46 s each on one H100.", "relaxations of the film with the guest taken out, in r²SCAN at the searches' cutoff, in our DFT code, 2 runs (105 atoms): 355 to 577 s each on 4 vCPUs (AMD EPYC 9755)."]}